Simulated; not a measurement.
{"formula": "Ba2AgN", "space_group": "R3m", "property": "Bader charges", "method": {"name": "r²SCAN+rVV10, with Bader's analysis of the density", "program": "our DFT code", "known_error": "In our tests on over 100 crystals, our DFT code's and VASP's mean charges of an element differed by 0.01 e in the median, and by about 0.3 e at most, in perchlorates, where our DFT code's match a calculation with all the electrons."}, "notes": ["A Bader charge is not an oxidation state: in a salt it's usually smaller, and in an alloy it also counts how the atoms share the space.", "Our own script averages the atoms' charges, and gives any maximum of the density on a bond between two like atoms of a non-metal or metalloid to those atoms."], "caution": "The crystal's structure or ground state is in some doubt; see the notes after the results.", "structure": {"cell": {"a": 3.997, "c": 24.485}, "sites": [["Ba", "3a", 0, 0, 0], ["Ba", "3a", 0, 0, 0.2113], ["Ag", "3a", 0, 0, 0.4394], ["N", "3a", 0, 0, 0.606]], "relaxed_in": "r²SCAN+rVV10", "starting_structure": "a calculated one from the Alexandria database"}, "values": {"mean_charges_e": {"Ba": 1.25, "Ag": -0.72, "N": -1.78}, "mean_basin_volumes_Å3": {"Ba": 27.9, "Ag": 37.5, "N": 19.6}}, "ground_state": {"method": "r²SCAN+rVV10", "program": "our DFT code", "energy_above_hull_meV_per_atom": 82, "magnetic_order": "none"}, "notes_on_the_results": {"notes": ["The remaining notes are on the crystal's structure and ground state.", "At its size, the gap in r²SCAN+rVV10 is typically 20 to 40% too narrow, by our tests, and can be under half the real one."]}, "run_times": {"this_property": ["Our DFT code, r²SCAN+rVV10 single point with Bader charges (4 atoms, 392 k-points): 16 s on 4 vCPUs (AMD EPYC)."]}}